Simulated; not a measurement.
{"formula": "Ba2In2Ge2As", "space_group": "C2/m", "property": "relaxed structure and formation energy", "method": {"name": "r²SCAN", "program": "dft", "known_error": "On alloys and other crystals with few anions or none in our tests, it missed measured formation enthalpies by 0.05 eV per atom and volumes by 1.5% on average. Its competing phases and elements may have used any of our builds. Put on one zero, their energies agreed within 0.13 meV per atom in nine of ten, but about one magnetic run in fifty ended in another state."}, "notes": ["A learned potential took the relaxation's first steps, and DFT finished it. No distortion of lower symmetry was looked for, except any that an order of spins or orbitals brings, so the crystal may be unstable against one.", "The hull is built from a list of measured and predicted phases of these elements, in the same method. Most of those were relaxed by a learned potential and then loosely by DFT, which in a few left the potential's cell as it was.", "The states at the Fermi level are averaged over about 0.1 eV.", "Our list of phases has no other structure of this formula, so none was compared."], "values": {"formation_energy_eV_per_atom": -0.6, "energy_above_hull_meV_per_atom": 129, "cohesive_energy_eV_per_atom": 3.39, "band_gap_eV": 0.0, "states_at_fermi_level_per_eV_per_atom": 0.25, "unenhanced_sommerfeld_coefficient_mJ_per_K2_per_mol_of_atoms": 0.59, "density_g_per_cm3": 5.54, "volume_Å3_per_atom": 31.01, "magnetic_order": "none", "dimensions_of_bonding": 3, "is_polar": false, "nearest_neighbours_Å": {"In–As": 2.67, "Ge–Ge": 2.72, "Ba–As": 3.19}, "neighbours": {"Ba": "2 As at 3.19 Å and 4 Ge (2 at 3.48, 1 at 3.60 and 1 at 3.69 Å)", "In": "1 As at 2.67 Å and 3 Ge (2 at 2.97 and 1 at 3.14 Å)", "Ge": "2 Ge at 2.72 Å, 3 In (2 at 2.97 and 1 at 3.14 Å) and 4 Ba (2 at 3.48, 1 at 3.60 and 1 at 3.69 Å)", "As": "2 In at 2.67 Å (180° apart) and 4 Ba at 3.19 Å [AsIn₂Ba₄ octahedron, angles 83 to 97°]"}, "shortest_distances_of_other_pairs_Å": {"Ba–In": 3.78, "In–In": 3.85}, "lowest_mixture_of_other_formulas": [{"formula": "BaInAs", "space_group": "Pnma", "share_of_atoms": 0.429, "formation_energy_eV_per_atom": -1.012, "structure_is_from": "OQMD"}, {"formula": "BaGe2", "space_group": "Pnma", "share_of_atoms": 0.321, "formation_energy_eV_per_atom": -0.631, "structure_is_from": "the Materials Project"}, {"formula": "BaIn4", "space_group": "I4/mmm", "share_of_atoms": 0.179, "formation_energy_eV_per_atom": -0.513, "structure_is_from": "the Materials Project"}, {"formula": "Ge", "share_of_atoms": 0.071}], "energy_above_that_mixture_meV_per_atom": 129}, "structure": {"cell": {"a": 16.404, "b": 4.25, "c": 6.525, "beta": 107.39}, "sites": [["Ba", "4i", 0.3714, 0, 0.7074], ["In", "4i", 0.1004, 0, 0.7451], ["Ge", "4i", 0.2674, 0, 0.1367], ["As", "2a", 0, 0, 0]], "relaxed_in": "r²SCAN", "before_relaxation": {"source": "a calculated one from the Alexandria database", "space_group": "C2/m", "cell": {"a": 16.705, "b": 4.273, "c": 6.539, "beta": 107.36}, "sites": [["Ba", "4i", 0.3707, 0, 0.7121], ["In", "4i", 0.0981, 0, 0.7347], ["Ge", "4i", 0.2649, 0, 0.133], ["As", "2a", 0, 0, 0]]}}, "notes_on_the_results": {"notes": ["The formation energy is relative to bcc Ba, tetragonal In, diamond Ge and black As (not its usual form).", "No moments survive from a start with parallel spins."]}, "run_times": {"relaxation_and_ground_state": ["The learned potential PET-MAD, first guess at the structure, which DFT may not use (7 atoms): 11 s on 4 vCPUs (AMD EPYC).", "r²SCAN single point, 2 runs (7 atoms): 12 s (48 k-points, spin-polarised) and 16 s (196 k-points, light settings) on 4 vCPUs (Intel Xeon).", "r²SCAN single point, 2 runs (7 atoms): 12 s (196 k-points, spin-polarised, light settings) and 15 s (450 k-points) on 16 vCPUs (Intel Xeon).", "r²SCAN relaxation (7 atoms, 200 k-points, 7 steps): 17 s on 16 vCPUs (Intel Xeon).", "r²SCAN single point with band energies (7 atoms, 200 k-points, bands at 296 k-points): 16 s on 16 vCPUs (Intel Xeon).", "Together these used 19 vCPU-minutes."]}}